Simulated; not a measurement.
{"formula": "Sn4Te3Se", "space_group": "Cmmm", "property": "Mössbauer parameters", "of": {"nucleus": "119Sn"}, "method": {"name": "r²SCAN+rVV10", "program": "dft", "known_error": "In our tests its isomer shifts missed 27 measured ones by 0.12 mm/s on average, and its splittings were typically a quarter off, and too large for tin(II)."}, "notes": ["The parameters are for atoms at rest. Velocities are for the γ ray of 23.87 keV. The splitting has the sign of eQVzz, for the excited level's tabulated quadrupole moment Q of −132 mb (Stone, IAEA, INDC(NDS)-0833, 2021). A site's number counts its element's sites in the structure's order.", "The isomer shift is against CaSnO₃ or SnO₂, from the density at the nucleus by a straight line that is fitted to the measured shifts of 27 sites. How well it ranks similar crystals hasn't been tested.", "Spin–orbit coupling is left out, which can move the gradients at and beside Sn and Te. In our tests it moved some heavy elements' by next to nothing, and Bi's in Bi₂Se₃ by over half."], "caution": "The crystal's structure or ground state is in some doubt; see the notes after the results.", "structure": {"cell": {"a": 8.828, "b": 12.493, "c": 4.419}, "sites": [["Sn", "4g", 0.239, 0, 0], ["Sn", "4j", 0, 0.2441, 0.5], ["Te", "2c", 0.5, 0, 0.5], ["Te", "4e", 0.25, 0.25, 0], ["Se", "2d", 0, 0, 0.5]], "relaxed_in": "r²SCAN+rVV10", "starting_structure": "a calculated one from the Alexandria database"}, "values": {"sites": {"Sn1": {"isomer_shift_mm_per_s": 3.56, "quadrupole_splitting_mm_per_s": 0.31, "Vzz_1e21_V_per_m2": -3.77, "asymmetry": 0.03, "Vzz_axis": "along b (towards a neighbouring Te)"}, "Sn2": {"isomer_shift_mm_per_s": 3.51, "quadrupole_splitting_mm_per_s": -0.31, "Vzz_1e21_V_per_m2": 3.76, "asymmetry": 0.0, "Vzz_axis": "along b (along its bonds to Se and Te)"}}, "mean_isomer_shift_mm_per_s": 3.54}, "ground_state": {"method": "r²SCAN+rVV10", "program": "dft", "energy_above_hull_meV_per_atom": 23, "magnetic_order": "none"}, "notes_on_the_results": {"notes": ["By Löwdin's projections, Sn1's valence shell holds 1.89 s and 1.88 p electrons, of which the p orbital along the axis of Vzz holds 0.65 electrons, and the two across it 0.61 each on average; Sn2's valence shell holds 1.87 s and 1.94 p electrons, of which the p orbital along the axis of Vzz holds 0.62 electrons, and the two across it 0.66 each on average. These counts move charge from anions to cations, so they compare only between sites with like neighbours, and to about 0.03 electron. In our tests an imbalance of under 0.2 electron followed the gradient poorly. In a few test crystals an s electron was worth about +3.6 mm/s of shift, and a p electron −0.4.", "The remaining notes are on the crystal's structure and ground state.", "The ground state's bands, in r²SCAN+rVV10, touch or overlap only slightly, and that functional can close a real gap."]}, "run_times": {"this_property": ["r²SCAN+rVV10 single point with electric field gradients, 2 runs (8 atoms): 16 s (768 k-points) and 27 s (1,920 k-points) on 16 vCPUs (AMD EPYC).", "r²SCAN+rVV10 single point (8 atoms, 384 k-points): 14 s on 16 vCPUs (AMD EPYC).", "Together these used 15 vCPU-minutes."]}}